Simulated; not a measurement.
{"material": "amorphous Sb₇Se₉₃", "family": "infrared chalcogenide glasses", "design": {"base": "Se", "second": "Sb", "second_percent": 7, "third": null, "third_percent": 0, "fourth": null, "fourth_percent": 0}, "nominal_atomic_percent": {"Sb": 7.0, "Se": 93.0}, "method": "A learned potential (a NEP) made 4 melts of about 101 atoms at 1400 K. The DFT code then cooled them on r²SCAN+rVV10's own forces, from 1200 to 300 K at 14 K/ps under 0.3 GPa, at Γ, with large-core PAW datasets, a cutoff of 300 eV, a smearing of 0.15 eV, steps of 10 fs and a loose convergence of the electrons. It then relaxed the atoms and the volume at 0 K, with its usual datasets. The load was chosen to bring six trial glasses near their measured densities when a learned potential cooled them. So fast a quench leaves more disorder than a real glass has, and the composition may really crystallise or unmix. The DFT code calculated the cells in r²SCAN+rVV10 at Γ, without spin. A cell counts as relaxed if no force is over 0.15 eV/Å. A learned potential proposes how the ions follow a strain or a field, and directions in which it slides are pinned. That can leave one cell's modulus a fifth too high. The moduli are Voigt's averages, an upper bound. Neighbours are counted within 0.4 Å of the sum of their covalent radii but not across four-membered rings, and their means are over the atoms. The mean bond length averages each kind of bond's median. The formation energy is from the elements' crystals, in the same build and at the same cutoff but on their own k-meshes, with no correction. The electrons' responses are plain r²SCAN's. ε∞ and the Born charges are by perturbation theory, on a shifted 2×2×2 mesh. The spectrum is the DFT code's, of independent electrons on a 2×2×2 mesh, with the empty bands raised by HSE06's shift. Tauc's line is fitted where α is 100,000 to 400,000 per cm. The index is at 1550 nm, from that spectrum alone. The index leaves out the defects' absorption, below the Tauc gap or under 0.25 eV in r²SCAN. From that cut up to the foot of the range of Tauc's fit, or to 0.2 eV above the cut if that is higher, ε₂ is capped by a curve of Tauc's form, (1 − cut/E)², which is scaled to meet the spectrum there, so that ε₂ falls to zero with no step. That shape is a choice. The index's standard error holds the cut and the cap still. A nearly gapless cell's index can be a fifth from the others'. In plain r²SCAN the mean gap of the cells is 1.30 eV at Γ, but 1.24 eV on the spectrum's mesh, so a gap at Γ can overstate a cell's band gap.", "check_against_measurements": "None of these values has been checked against measurements.", "density_g_per_cm3": {"mean": 4.301, "standard_error": 0.019, "cells": 4}, "youngs_modulus_gpa": null, "refractive_index": {"mean": 2.645, "standard_error": 0.023, "cells": 4}, "static_dielectric_constant": {"mean": 8.787, "standard_error": 0.191, "cells": 4}, "tauc_gap_ev": null, "mean_coordination": {"mean": 2.069, "standard_error": 0.005, "cells": 4}, "mean_bond_length_angstrom": {"mean": 2.408, "standard_error": 0.004, "cells": 4}, "formation_energy_ev_per_atom": {"mean": 0.041, "standard_error": 0.003, "cells": 4}, "reuss_lower_bound_on_youngs_modulus_gpa": null, "neighbours": {"Sb": {"Se": {"number": 3.0, "median_distance_angstrom": 2.615}}, "Se": {"Sb": {"number": 0.224, "median_distance_angstrom": 2.615}, "Se": {"number": 1.776, "median_distance_angstrom": 2.355}}}, "spectrum": {"note": "Near and below the gap it includes the defect states that so fast a quench leaves. There one cell's transition can dominate, and so coarse a mesh can exaggerate it.", "photon_energy_ev": [0.5, 1.0, 1.5, 2.0, 2.5, 3.0, 3.5, 4.0, 4.5], "epsilon_2": [0.0, 0.0, 0.0, 1.23, 4.559, 6.909, 8.144, 8.458, 8.193]}, "each_cells_hse06_gap_between_levels_at_gamma_ev": [1.892, 1.788, 1.815, 1.813], "hse06_shift_of_the_spectrum_ev": 0.56, "each_cells_refractive_index": [2.595, 2.615, 2.678, 2.691], "notes_on_the_results": {"why_null": "Values of tauc_gap_ev that aren't known to be sound are left out. Values of youngs_modulus_gpa and reuss_lower_bound_on_youngs_modulus_gpa that aren't known to be sound are left out.", "remarks": ["HSE06's highest filled and lowest empty levels at Γ may be a defect's.", "HSE06's shift is how much further apart it puts the six levels on each side of the gap, on average, than r²SCAN does.", "Tauc's line is fitted to the cells' mean r²SCAN spectrum of independent electrons, raised by HSE06's shift, where α is 100,000 to 400,000 cm⁻¹.", "The cells that have a spectrum have a mean density of 4.301 g/cm³.", "The index depends on the place and the shape of its cut. With a linear ramp from 0.2 eV below the cut to 0.2 eV above it, in place of the cap, it would be 2.645."]}, "run_times": ["melt and quench on a learned NEP in LAMMPS, and an anneal on PET-MAD-S 1.6, of which only 4 hot melts are used here, 6 runs (98 to 104 atoms): 976 to 1,473 s each on 4 vCPUs (AMD EPYC).", "r²SCAN+rVV10 dynamics in the DFT code, for one of a quench's four stages, 16 runs (98 to 104 atoms): 144 to 265 s each on one H200.", "r²SCAN+rVV10 relaxation, 4 runs (98 to 104 atoms): 210 to 493 s each on 8 vCPUs (AMD EPYC).", "r²SCAN optical spectrum and HSE06 levels in the DFT code, 4 runs (98 to 104 atoms): 181 to 255 s each on 16 vCPUs (AMD EPYC).", "r²SCAN+rVV10 elastic constants in the DFT code, with the ions' moves proposed by the learned potential PET-MAD-S 1.6, 4 runs (98 to 104 atoms): 162 to 591 s each on 16 vCPUs (AMD EPYC, Intel Xeon).", "r²SCAN response to a field in the DFT code, 4 runs (98 to 104 atoms): 392 to 1,361 s each on 16 vCPUs (AMD EPYC, Intel Xeon).", "r²SCAN+rVV10 force constants in the DFT code, along moves proposed by the learned potential PET-MAD-S 1.6, 4 runs (98 to 104 atoms): 170 to 296 s each on 16 vCPUs (AMD EPYC, Intel Xeon)."]}